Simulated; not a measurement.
{"formula": "FeTe", "space_group": "Aem2", "property": "the elastic constants, and the bulk, shear and Young's moduli, in a hybrid", "method": {"name": "small strains in a hybrid, starting from the crystal as relaxed in HSEsol", "program": "dft", "run_in": "HSEsol", "as_run": ["The DFT code strained the relaxed crystal in HSEsol. Its stresses aren't corrected for its coarse k-mesh, since we make no such correction for a magnetic insulator."], "by_quantity": ["bulk modulus: HSEsol, Hill's mean"], "in_general": "The crystal is strained slightly along each independent direction, in the hybrid that relaxed it and its own magnetic order. Each cell's atoms are relaxed on a coarse k-mesh, and r²SCAN's change of stress on a fine one corrects for that, except in a magnetic or correlated insulator, or where a strain nearly closes r²SCAN's gap. The moduli are Hill's means at 0 K. The DFT code relaxes the crystal and each strained cell's atoms, and gives the stresses. Our own scripts combine them and fit the constants.", "caveats": ["Real crystals have extra Fe between the layers, as in Fe₁.₀₅Te. It is left out here."]}, "notes": ["The DFT code strained the relaxed crystal in HSEsol. Its stresses aren't corrected for its coarse k-mesh, since we make no such correction for a magnetic insulator."], "caution": "Some of these results are doubtful; see the notes after them.", "structure": {"cell": {"a": 6.307, "b": 6.005, "c": 5.566}, "sites": [["Fe", "4a", 0, 0, 0], ["Te", "4c", 0.264, 0.25, 0.2422]], "relaxed_in": "HSEsol", "starting_structure": "a calculated one from the Materials Project"}, "values": {"bulk_modulus_in_GPa": 14, "shear_modulus_in_GPa": 12, "Young's_modulus_in_GPa": 29}, "notes_on_the_results": {"notes": ["Elastic constants in GPa (atoms relaxed under strains of about 1%, x along a and y in the plane of a and b): C₁₁ = 16.9, C₁₂ = 4.6, C₁₃ = 5.4, C₂₂ = 51.8, C₂₃ = 5.3, C₃₃ = 43.0, C₄₄ = 20.4, C₅₅ = 9.9, C₆₆ = 6.7.", "A polycrystal, by Hill's mean: bulk modulus 14.2 GPa, shear modulus 12.3 GPa, Young's modulus 28.7 GPa, Poisson's ratio 0.16."], "on_the_method": {"caveats": ["Its layers, chains or molecules are all but unbound in this functional, so its volume probably depends on where the relaxation stopped."]}}, "run_times": {"this_calculation": ["HSEsol relaxation in a fixed cell for the elastic constants, 7 runs (8 atoms, 48 k-points, spin-polarised): from 3.4 min (2 steps) to 17 min (5 steps) on 16 vCPUs, summing to 82 min."]}}